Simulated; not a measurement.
{"formula": "Pt2NiGe", "space_group": "I4/mcm", "property": "relaxed structure and formation energy", "method": {"name": "r²SCAN", "program": "our DFT code", "known_error": "On magnetic metals in our tests, it missed measured formation enthalpies by 0.08 eV per atom and volumes by 2% on average. Its competing phases and elements may have used one too. Put on one zero, their energies agreed within 0.13 meV per atom in nine of ten, but about one magnetic run in fifty ended in another state."}, "notes": ["A learned potential took the relaxation's first steps, and DFT finished it. No distortion of lower symmetry was looked for, except any that an order of spins or orbitals brings, so the crystal may be unstable against one.", "The values with spin–orbit coupling rest on a further run, with no atom moved and the spins started along c. All the others leave it out. In our tests on six compounds, our DFT code and VASP differed by 0.01 eV per atom on average in the coupling's effect on the formation energy.", "The hull is built from a list of measured and predicted phases of these elements, in the same method. Most of those were relaxed by a learned potential and then loosely by DFT, which in a few left the potential's cell as it was.", "In our tests the cohesive energies of 22 transition metals missed by 0.4 eV per atom on average, and a compound carries its elements' errors in proportion.", "The states at the Fermi level are averaged over about 0.1 eV.", "The formation energy is relative to fcc Pt, ferromagnetic fcc Ni and diamond Ge."], "caution": "Some of these results are doubtful; see the notes after them.", "values": {"formation_energy_eV_per_atom": -0.278, "energy_above_hull_meV_per_atom": 54, "cohesive_energy_eV_per_atom": 5.25, "band_gap_eV": 0.0, "states_at_fermi_level_per_eV_per_atom": 0.2, "unenhanced_sommerfeld_coefficient_mJ_per_K2_per_mol_of_atoms": 0.48, "density_g_per_cm3": 15.51, "volume_Å3_per_atom": 13.96, "magnetic_order": "antiferromagnetic", "kind_of_order_is_decided_in_this_method": true, "net_moment_μB_per_formula_unit": 0.0, "formation_energy_with_spin_orbit_eV_per_atom": -0.256, "band_gap_with_spin_orbit_eV": 0.0, "states_at_fermi_level_with_spin_orbit_per_eV_per_atom": 0.19, "dimensions_of_bonding": 3, "is_polar": false, "nearest_neighbours_Å": {"Pt–Ge": 2.54, "Pt–Ni": 2.69}, "neighbours": {"Pt": "4 Ge (2 at 2.54 and 2 at 2.84 Å), 4 Ni at 2.69 Å and 4 Pt at 2.75 Å [cuboctahedron]", "Ni": "8 Pt at 2.69 Å and 4 Ge at 2.74 Å [cuboctahedron]", "Ge": "8 Pt (4 at 2.54 and 4 at 2.84 Å) and 4 Ni at 2.74 Å [cuboctahedron]"}, "shortest_distances_of_other_pairs_Å": {"Ni–Ni": 3.72, "Ge–Ge": 3.72}, "lowest_mixture_of_other_formulas": [{"formula": "Pt2Ge", "space_group": "I4/mmm", "share_of_atoms": 0.562, "formation_energy_eV_per_atom": -0.428, "structure_is_by_analogy": true}, {"formula": "Ni3Pt", "space_group": "Pm-3m", "share_of_atoms": 0.25, "formation_energy_eV_per_atom": -0.09, "structure_is_from": "the Materials Project"}, {"formula": "NiPtGe", "space_group": "P4/nmm", "share_of_atoms": 0.188, "formation_energy_eV_per_atom": -0.371, "structure_is_by_analogy": true}], "energy_above_that_mixture_meV_per_atom": 54}, "structure": {"cell": {"a": 5.477, "c": 7.443}, "sites": [["Pt", "8h", 0.2238, 0.7238, 0], ["Ni", "4a", 0, 0, 0.25], ["Ge", "4b", 0, 0.5, 0.25]], "relaxed_in": "r²SCAN", "before_relaxation": {"source": "a calculated one from the Open Quantum Materials Database", "space_group": "I4/mcm", "cell": {"a": 5.508, "c": 7.574}, "sites": [["Pt", "8h", 0.22, 0.72, 0], ["Ni", "4a", 0, 0, 0.25], ["Ge", "4b", 0, 0.5, 0.25]]}}, "notes_on_the_results": {"notes": ["Another structure of this formula, one from the Materials Project in space group Fmmm, lies 38 meV per atom below the crystal. That structure has a formation energy of −0.316 eV per atom and 13.9 Å³ per atom, and is listed with 8 atoms in its primitive cell. On its own mesh of k-points, that structure's gap is zero in r²SCAN. The Materials Project or the COD lists a sample in that space group.", "Only some starts reach its moments, and DFT often gives such a metal moments that the real one lacks, so this one's may not be real.", "It has no gap, as the valence and conduction bands overlap, by at least 0.50 eV.", "With spin–orbit coupling it has no gap, as the valence and conduction bands overlap by at least 0.40 eV. Without it there is none, as they overlap by at least 0.50 eV. The two overlaps come from different k-points, so a change in them needn't all be the coupling's."]}, "run_times": {"relaxation_and_ground_state": ["Our DFT code, r²SCAN single point, 14 runs: from 8 s (8 atoms, 7×7×7 k-mesh, light settings) to 45 s (8 atoms, 9×9×9 k-mesh, spin-polarised) on 4 vCPUs (AMD EPYC), summing to 3.6 min.", "Our DFT code, r²SCAN single point, 3 runs (16 atoms, spin-polarised, light settings): from 15 s (192 k-points) to 30 s (256 k-points) on 16 vCPUs (AMD EPYC), summing to 63 s.", "Our DFT code, r²SCAN relaxation, 2 runs (8 atoms, 7×7×7 k-mesh): 13 s (5 steps) and 14 s (6 steps) on 4 vCPUs (AMD EPYC).", "Our DFT code, r²SCAN relaxation (8 atoms, 9×9×9 k-mesh, spin-polarised, 5 steps): 22 s on 16 vCPUs (AMD EPYC).", "Our DFT code, r²SCAN single point with band energies, 2 runs (8 atoms, 9×9×9 k-mesh, spin-polarised): 21 s (bands at 163 k-points) and 46 s (bands at 570 k-points) on 16 vCPUs (AMD EPYC).", "Our DFT code, r²SCAN single point with band energies (8 atoms, 9×9×9 k-mesh, bands at 12 k-points, spin-polarised): 36 s on 4 vCPUs (AMD EPYC).", "Our DFT code, r²SCAN single point with density of states (8 atoms, 6×6×6 k-mesh, 12×12×12 k-mesh for the density of states, spin-polarised): 18 s on 16 vCPUs (AMD EPYC).", "Our DFT code, r²SCAN+SOC single point with density of states (8 atoms, 6×6×6 k-mesh, 12×12×12 k-mesh for the density of states): 2.1 min on 16 vCPUs (AMD EPYC).", "Our DFT code, r²SCAN+SOC single point with band energies (8 atoms, 6×6×6 k-mesh, bands at 12 k-points): 3.0 min on 4 vCPUs (AMD EPYC).", "Together these used 1.8 vCPU-hours."]}}